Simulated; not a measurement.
{"formula": "La5Cu5O13", "space_group": "P4/m", "property": "dielectric response", "method": {"name": "PBEsol+U (U = 7 eV on Cu) perturbation theory, at 0 K", "program": "dft", "known_error": "In our tests of PBEsol on magnetic insulators, nearly all with a U, the electronic permittivity was typically 17% above the measured one (17 crystals, whose mean errors ran from 5 to 40%), and the static one typically 15% off, mostly too high, and at worst by about 43% (19, many measured at room temperature)."}, "notes": ["HSE06, or a U, can also open a gap in a crystal that is really a metal, and an insulator's response then doesn't apply to it.", "The remaining notes are on the crystal's structure and ground state.", "Without a U, r²SCAN can turn an insulating oxide or halide with moments into a metal.", "r²SCAN can give a metal moments that are too large, or that the real one lacks, and can choose the wrong order."], "caution": "Some of these results are doubtful; see the notes after them.", "values": {"static_permittivity": null, "electronic_permittivity": null, "ionic_permittivity": null, "refractive_index": null, "principal_refractive_indices": null, "birefringence": null, "reflectance_below_the_gap": null, "electronic_polarisability_Å3_per_formula_unit": null, "static_permittivity_tensor": null, "electronic_permittivity_tensor": null, "born_charges_e": null, "infrared_active_frequencies_cm-1": null, "permittivity_that_each_adds": null, "other_optical_frequencies_cm-1": null, "highest_polar_longitudinal_frequency_cm-1": null}, "structure": {"cell": {"a": 8.507, "c": 3.868}, "sites": [["La", "1a", 0, 0, 0], ["La", "4j", 0.2219, 0.3661, 0], ["Cu", "1d", 0.5, 0.5, 0.5], ["Cu", "4k", 0.0793, 0.6692, 0.5], ["O", "1c", 0.5, 0.5, 0], ["O", "4j", 0.0778, 0.6733, 0], ["O", "4k", 0.1055, 0.2085, 0.5], ["O", "4k", 0.2674, 0.5493, 0.5]], "relaxed_in": "r²SCAN", "starting_structure": "a calculated one from the Materials Project"}, "ground_state": {"method": "r²SCAN", "program": "dft", "energy_above_hull_meV_per_atom": 18, "magnetic_order": "antiferromagnetic"}, "notes_on_the_results": {"notes": ["No permittivity is given. In r²SCAN the gap is under 0.3 eV, so the crystal was relaxed again in PBEsol+U, with a U of 7 eV on Cu. These results are for that crystal, and the structure that is given is the one from which it began. The new cell is 0.9% smaller. In PBEsol+U the crystal has no gap, so it screens a steady field completely.", "The crystal has no gap in r²SCAN, and a separate run found one of 0.63 eV in HSE06.", "The remaining notes are on the crystal's structure and ground state.", "The crystal's relaxation began in space group P2/m with 23 atoms in the primitive cell, and ended within 0.03 Å of the higher symmetry of space group P4/m."]}, "run_times": {"this_property": ["PBEsol+U single point, 2 runs (46 atoms, 3×3×3 k-mesh, spin-polarised): 14 to 15 s each on 16 vCPUs (AMD EPYC).", "PBEsol+U search for the lowest filling of the orbitals (46 atoms, 4 k-points, spin-polarised, light settings): 98 s on 16 vCPUs (AMD EPYC).", "PBEsol+U relaxation, 2 runs (46 atoms, spin-polarised): 74 s (160 k-points, 3 steps) and 1.8 min (72 k-points, 8 steps) on 16 vCPUs (AMD EPYC).", "PBEsol+U single point with band energies (46 atoms, 160 k-points, bands at 120 k-points, spin-polarised): 2.7 min on 16 vCPUs (AMD EPYC).", "Together these used 2.1 vCPU-hours."]}}